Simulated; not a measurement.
{"reaction": "[Ta(H₂PO₄)₂(OH)₃(H₂O)] ⇌ [Ta(HPO₄)(H₂PO₄)(OH)₃]⁻ + H₂O + H⁺", "what": "Loss of a proton from Ta(V) with 2 × phosphate, at a net charge of 0", "ligand": {"name": "phosphate", "as_a_neutral_molecule": "H₃PO₄", "SMILES_without_its_movable_protons,_and_with_its_donors_numbered": "[O-:1]P([O-:2])([O-:3])=[O:4]"}, "about": "An equilibrium in water at 25 °C and infinite dilution, of the sort that decides what wet etches, cleans and polishes dissolve and keep in solution. A complex here has one central atom, and is given in its lowest form found, with whatever number of bound waters that has. Ions and ligands are crossed to fill series, so many of these species would really precipitate, polymerise or react further, or form too slowly to be seen, and none of that is considered.", "series": ["Loss of a proton from M(V) with 2 × phosphate, at a net charge of 0", "Loss of a proton from Ta(V) with 2 × L, at a net charge of 0", "Loss of a proton from Ta(V) with n × phosphate, at a net charge of 0", "Loss of a proton from Ta(V) with 2 × phosphate, at a net charge of q"], "method": {"solvent": "There are two models of the water, both inside a continuum. The fuller one gives each solute 12 explicit outer waters, beyond any that are bound to its centre. The other has no outer waters. The continuum has no hydrogen bonds, and hydrates small or highly charged ions too weakly, so without outer waters a reaction that neutralises charge is often too favourable by many powers of ten.", "structures": "The learned potential OrbMol-v2, with a cheap continuum and corrections from DFT, searched the number of bound waters, the donors, the protons' places, the shape and the conformation. The lowest forms were then relaxed in B3LYP-D4 by PySCF, in C-PCM water with SMD's radii, with def2-SVP on H to F, def2-TZVP on heavier atoms (less the main groups' f functions), and diffuse functions on N, chalcogens and halogens. They were ranked by their free energy in ωB97M-V, the main method, less 8 kJ/mol for each bound water, which is our estimate of its gain from outer waters. The lowest was given outer waters, as were any close second and any likely form with one or two more bound waters, which may last only among outer ones. The lowest of those was then taken, by that method and the potential's vibrations, or by DFT's own where those were in doubt. It's used in every method. The model with no outer waters uses the form from which that cluster was begun, which needn't be its own lowest. Except under its clusters, a species is described below as it is with no outer waters.", "outer_waters": "The learned potential searched about 250 arrangements of the outer waters on that form, and B3LYP-D4 relaxed the whole of the likeliest cluster in which the solute keeps its protons and ligands. Its vibrations are from one-sided differences of DFT's forces, less the potential's estimate of their anharmonic error. A solute X has the chemical potential of X(H₂O)₁₂, less that of (H₂O)₁₂ at a twelfth of the liquid's concentration. One minimum so stands for the liquid's many arrangements. Bound waters may come off as it relaxes, which leaves more than 12 outer ones, and those further ones are subtracted at water's own chemical potential. The solute's conformation isn't searched again among the waters, so it may keep an inner hydrogen bond that they would really open. A free ligand, or an ion with only water's ligands, usually has the mean of two or three independent searches. Any CCSD(T) value with outer waters is ωB97M-V's, plus what CCSD(T) changes in the reaction without them, in which each proton is for this counted as H₃O⁺ less H₂O. There is none if a species has another form among the waters.", "free_energies": "All methods share the terms for nuclear motion: a rigid rotor with B3LYP-D4's unscaled harmonic vibrations, from differences of its forces, with Grimme's free-rotor entropy for modes under about 100 cm⁻¹. Small imaginary wavenumbers, which waters' nearly free turns often give, count as real. The terms include the spin's multiplicity and the symmetry number, which for a complex and its clusters is that of its donors on the nearest ideal polyhedron, halved if it's chiral and its ligand isn't. A linear complex has the whole molecule's, if that is larger. Other forms, conformers and orbital degeneracy aren't counted. Solutes are at 1 mol/L, and water is the pure liquid.", "stand_ins": "So it searched again, with a closed-shell element standing in for the centre, for the outer waters of [Ta(H₂PO₄)₂(OH)₃(H₂O)], and for the forms and outer waters of [Ta(HPO₄)(H₂PO₄)(OH)₃]⁻. DFT relaxed both results with the real element, and the second was taken if it was clearly lower or a new form.", "energies": "Final energies are single points by PySCF, in the def2-TZVPD basis with density fitting, in SMD's continuum of water at 25 °C, with SMD18's radii for Br and I and at least 2 Å for each metal. Elements past Kr have def2's scalar-relativistic core potentials, and there is no other relativity, no spin–orbit coupling and no counterpoise correction. The second continuum is C-PCM, with 1.2 times the van der Waals radii (1.32 Å for H, and at least 2.4 Å for metals) and no surface tensions. The values in a vacuum are on the same structures. There most ions with two or more negative charges don't bind their last electrons, which only the basis holds in.", "water": "With outer waters, a water molecule's chemical potential is the step from (H₂O)₁₂ to (H₂O)₁₃, by the means of about 16 searches of each. Without them, it's that of one molecule in the continuum, at 55.34 mol/L.", "protons": "With outer waters, the proton's chemical potential is calculated, as the step from (H₂O)₁₂ to H⁺(H₂O)₁₂. Without them it isn't calculated: its hydration free energy is −1112.5 kJ/mol, which Tissandier and colleagues derived from measurements (as given by Kelly, Cramer and Truhlar, J. Phys. Chem. B 111, 408).", "properties": "Charges, spins and Wiberg's bond orders are of ωB97M-V's orbitals in SMD, in intrinsic atomic orbitals that are built on the free atoms' Hartree–Fock orbitals. The frontier levels are that calculation's too, where the lowest empty one is often a diffuse state, and the dipole is about the centre of mass.", "tests": "Of 464 species that were searched again with twice the starts, 13 came out over 14 kJ/mol lower with outer waters, which is 2.5 powers of ten in a constant, and 13 as much higher. The largest fall was 25 kJ/mol. Of 925 searches of outer waters on ions that had several, 1 ended over 25 kJ/mol above their middle one, or the lower of two. Such a stray is left out, but wouldn't be noticed in a complex with a ligand, which nearly always has only one. In 189 reactions with no outer waters, ωB97M-V/def2-QZVPPD was 2.9 kJ/mol from the main method on average (4.2% of their free energies' mean size). In 189 reactions with no outer waters, ωB97M-V by Psi4 was 0.9 kJ/mol from the main method on average (1.3% of their free energies' mean size).", "runs": "The runs below include those on rival forms, whose warnings needn't apply to the forms that are used."}, "results": [{"model": "with 12 outer waters", "equation": "[Ta(H₂PO₄)₂(OH)₃(H₂O)] ⇌ [Ta(HPO₄)(H₂PO₄)(OH)₃]⁻ + H₂O + H⁺", "known_error": "Against 183 pKa values of complexes and oxoacids that were measured, or follow from measured constants, ωB97M-V's values with 12 outer waters were 1.6 powers of ten off on average (26% of their mean size), with a mean error of −0.3. The other methods' average misses were: PBE0-D3(BJ) 2.2, r²SCAN-D4 2.6, CCSD(T) 2.1 (on 81). Between like-charged cases that differ only in the ion or the ligand, the 1548 changes were off by 55% of their measured mean size, and 90% of the 1221 of a power of ten or more had the right sign. Within one oxidation state, the 563 changes were off by 80% of their measured mean size, and 85% of the 362 of a power of ten or more had the right sign. The check of ωB97M-V, whose marks were 2 powers of ten, 50% and 85%, was missed. For the 50 with this case's charges, the mean error was −1.0, with a standard deviation of 2.2. For the 10 with this ligand, the mean error was −2.0, with a standard deviation of 2.0. Too few have this ion to give an error for those.", "scatter": "Independent searches of one solute's outer waters scatter by about 6 kJ/mol, which here is a standard deviation of about 1.4 in the value.", "pKa": {"ωB97M-V": 0.9, "PBE0-D3(BJ)": 0.4, "r²SCAN-D4": -0.5}, "agreement": "The 3 methods differ in sign, and span 1.4. They share the structures and the model of the water, whose errors aren't in that spread."}, {"model": "with no outer waters", "equation": "[Ta(H₂PO₄)₂(OH)₃(H₂O)] ⇌ [Ta(HPO₄)(H₂PO₄)(OH)₃]⁻ + H₂O + H⁺", "known_error": "Against 184 pKa values of complexes and oxoacids that were measured, or follow from measured constants, ωB97M-V's values with no outer waters were 3.7 powers of ten off on average (61% of their mean size), with a mean error of −1.6. The other methods' average misses were: PBE0-D3(BJ) 3.7, r²SCAN-D4 3.6, LC-ωPBE-D3(BJ) 3.8, CCSD(T) 4.3 (on 98). Between like-charged cases that differ only in the ion or the ligand, the 1583 changes were off by 91% of their measured mean size, and 87% of the 1256 of a power of ten or more had the right sign. Within one oxidation state, the 564 changes were off by 118% of their measured mean size, and 85% of the 363 of a power of ten or more had the right sign. The check of ωB97M-V, whose marks were 2 powers of ten, 50% and 85%, was missed. For the 51 with this case's charges, the mean error was −1.4, with a standard deviation of 3.9. For the 10 with this ligand, the mean error was −1.8, with a standard deviation of 1.5. Too few have this ion to give an error for those.", "pKa": {"ωB97M-V": -0.4, "PBE0-D3(BJ)": 3.0, "r²SCAN-D4": 1.9, "LC-ωPBE-D3(BJ)": 2.1}, "agreement": "The 4 methods differ in sign, and span 3.4. They share the structures and the model of the water, whose errors aren't in that spread.", "in_another_continuum": {"ωB97M-V in C-PCM": -1.9}}], "free_energy's_parts_kJ_per_mol": {"ωB97M-V energy in a vacuum": 1330.8, "ωB97M-V SMD solvation": -143.4, "the protons' cited hydration": -1112.5, "B3LYP-D4 nuclear motion, with spin and symmetry": -77.0, "total with no outer waters": -2.1, "ωB97M-V change to the model with outer waters": 7.4, "total with 12 outer waters": 5.2}, "species": [{"species": "[Ta(H₂PO₄)₂(OH)₃(H₂O)]", "spin": "singlet", "coordination_number": 6, "shape": "octahedral", "opposite_each_other": ["H₂O and OH", "OH and phosphoryl O of H₂PO₄", "OH and phosphoryl O of H₂PO₄"], "bonds_to_the_centre": [{"donor": "phosphoryl O of H₂PO₄", "B3LYP-D4_lengths_Å": [2.033, 2.055], "ωB97M-V_bond_orders": [0.6, 0.56]}, {"donor": "OH", "B3LYP-D4_lengths_Å": [1.894, 1.91, 1.918], "ωB97M-V_bond_orders": [1.02, 0.97, 0.95]}, {"donor": "H₂O", "B3LYP-D4_lengths_Å": [2.309], "ωB97M-V_bond_orders": [0.28]}], "ωB97M-V_charges_e": {"Ta": 2.02, "H₂PO₄, on average": -0.58, "OH, on average": -0.34, "H₂O": 0.15}, "the_ligands'_movable_protons_are_on": {"phosphoryl O": 4}, "most_positive_proton": {"on": "O", "ωB97M-V_charge_e": 0.445, "B3LYP-D4_bond_length_Å": 0.974}, "ωB97M-V_levels_eV": {"highest filled": -10.957, "lowest empty": 0.58}, "ωB97M-V_dipole_D": 11.73, "ωB97M-V_SMD_solvation_energy_kJ_per_mol": -178.3, "B3LYP-D4_zero_point_energy_kJ_per_mol": 368.9, "symmetry_number": 1, "searched": {"relaxations by the learned potential": 924, "constitutions ranked by DFT": 88, "forms that DFT began to relax": 22}, "other_forms": [{"form": "[Ta(H₂PO₄)₂(OH)₃]", "spin": "singlet", "shape": "octahedral", "donors": {"phosphoryl O of H₂PO₄": 3, "OH": 3}, "the_ligands'_movable_protons_are_on": {"phosphoryl O": 4}, "free_energy_above_it_with_no_outer_waters_kJ_per_mol": {"ωB97M-V": 21.2, "PBE0-D3(BJ)": 24.7, "r²SCAN-D4": 25.7, "LC-ωPBE-D3(BJ)": 20.4}}], "B3LYP-D4_harmonic_wavenumbers_cm⁻¹": "42 52 71 85 112 126 135 150 165 174 180 190 196 207 228 234 244 258 269 280 295 304 312 360 376 387 392 406 415 451 470 481 501 502 517 535 547 615 644 655 688 694 816 873 884 914 938 973 981 985 996 1045 1153 1166 1184 1253 1588 2841 3068 3404 3735 3735 3774 3796 3806 3816", "B3LYP-D4_atoms_Å": "Ta 0.000 0.000 0.000; O -1.535 1.132 -0.704; P -2.800 1.933 -0.315; O -2.768 2.364 1.113; O -4.051 1.074 -0.714; O -2.893 3.210 -1.241; O -1.462 -1.427 0.228; P -2.745 -1.833 0.967; O -2.530 -1.455 2.491; O -2.874 -3.408 0.965; O -3.999 -1.277 0.385; O 0.584 -0.551 -1.716; O 1.086 -1.103 1.132; O 1.131 1.528 0.186; O -0.920 0.715 1.993; H -2.921 3.039 -2.200; H -1.954 -0.656 2.588; H -2.116 -3.891 1.341; H -4.065 0.146 -0.298; H 1.198 -1.262 -1.957; H 0.794 -1.899 1.602; H 1.134 2.231 0.852; H -0.281 1.023 2.656; H -1.596 1.446 1.849", "its_clusters_with_outer_waters": [{"hydrogen_bonds_given_to_the_outer_waters": 6, "hydrogen_bonds_taken_from_them": 7, "ωB97M-V_charge_on_them_e": 0.33, "B3LYP-D4_bonds_to_the_centre_Å": {"phosphoryl O of H₂PO₄": [2.051, 2.063], "OH": [1.893, 1.903, 1.94], "H₂O": [2.26]}, "ωB97M-V_chemical_potential_less_that_with_no_outer_waters_kJ_per_mol": -27.6}], "the_first_cluster's_B3LYP-D4_atoms_Å": "Ta 0.000 0.000 0.000; O -1.808 0.636 -0.731; P -3.224 1.126 -0.378; O -3.376 1.339 1.102; O -4.258 0.101 -0.969; O -3.502 2.428 -1.212; O -0.900 -1.850 -0.161; P -2.142 -2.648 0.275; O -2.320 -2.313 1.831; O -1.842 -4.171 0.208; O -3.383 -2.335 -0.502; O 0.837 -0.070 -1.696; O 1.350 -0.853 1.101; O 0.496 1.788 0.423; O -1.215 0.094 1.903; H -2.715 3.060 -1.126; H -1.951 -1.406 2.044; H -0.973 -4.487 0.700; H -3.979 -0.857 -0.798; H 1.295 0.742 -2.049; H 1.699 -1.740 0.825; H 0.543 2.292 1.295; H -0.786 0.397 2.769; H -2.036 0.652 1.770; O 0.242 -4.890 1.440; H 0.093 -4.467 2.326; H 0.988 -4.384 1.041; O -4.468 0.430 3.508; H -4.647 -0.531 3.399; H -4.145 0.728 2.631; O 1.326 -1.391 3.794; H 1.403 -1.164 2.834; H 2.232 -1.542 4.105; O 2.234 -3.307 0.315; H 2.220 -3.364 -0.654; H 3.144 -3.528 0.568; O -2.561 0.607 5.462; H -3.246 0.534 4.745; H -2.666 -0.198 5.991; O -4.800 -2.318 3.119; H -4.842 -2.887 3.904; H -3.903 -2.451 2.744; O 1.870 2.376 -2.122; H 1.581 2.521 -1.200; H 2.837 2.446 -2.095; O 0.644 3.007 2.736; H 0.333 2.304 3.356; H 0.004 3.730 2.826; O -1.262 3.772 -0.891; H -0.659 3.120 -0.474; H -1.301 4.514 -0.267; O -0.439 -3.541 3.710; H -1.189 -3.155 3.222; H 0.205 -2.799 3.791; O -0.200 0.836 4.176; H 0.388 0.055 4.299; H -1.008 0.713 4.741; O -5.895 -3.029 0.590; H -5.049 -2.839 0.134; H -5.683 -2.833 1.525"}, {"species": "[Ta(HPO₄)(H₂PO₄)(OH)₃]⁻", "spin": "singlet", "coordination_number": 6, "shape": "distorted octahedral", "opposite_each_other": ["OH and phosphoryl O of HPO₄", "OH and phosphoryl O of HPO₄", "OH and phosphoryl O of H₂PO₄"], "bonds_to_the_centre": [{"donor": "phosphoryl O of H₂PO₄", "B3LYP-D4_lengths_Å": [2.096], "ωB97M-V_bond_orders": [0.49]}, {"donor": "phosphoryl O of HPO₄", "B3LYP-D4_lengths_Å": [2.128, 2.144], "ωB97M-V_bond_orders": [0.5, 0.47]}, {"donor": "OH", "B3LYP-D4_lengths_Å": [1.87, 1.922, 1.929], "ωB97M-V_bond_orders": [1.08, 0.95, 0.92]}], "ωB97M-V_charges_e": {"Ta": 1.97, "HPO₄": -1.2, "H₂PO₄": -0.71, "OH, on average": -0.35}, "the_ligands'_movable_protons_are_on": {"phosphoryl O": 3}, "most_positive_proton": {"on": "O", "ωB97M-V_charge_e": 0.44, "B3LYP-D4_bond_length_Å": 0.974}, "ωB97M-V_levels_eV": {"highest filled": -10.776, "lowest empty": 0.71}, "ωB97M-V_dipole_D": 11.18, "ωB97M-V_SMD_solvation_energy_kJ_per_mol": -290.9, "B3LYP-D4_zero_point_energy_kJ_per_mol": 276.4, "symmetry_number": 1, "searched": {"relaxations by the learned potential": 616, "constitutions ranked by DFT": 62, "forms that DFT began to relax": 18}, "other_forms": [{"form": "[Ta(H₂PO₄)₂(OH)₄]⁻", "spin": "singlet", "shape": "octahedral", "donors": {"phosphoryl O of H₂PO₄": 2, "OH": 4}, "the_ligands'_movable_protons_are_on": {"phosphoryl O": 4}, "free_energy_above_it_with_no_outer_waters_kJ_per_mol": {"ωB97M-V": 14.6, "PBE0-D3(BJ)": 12.9, "r²SCAN-D4": 9.5, "LC-ωPBE-D3(BJ)": 18.1}}, {"form": "[Ta(HPO₄)(H₂PO₄)(OH)₃(H₂O)]⁻", "spin": "singlet", "shape": "pentagonal bipyramidal", "donors": {"phosphoryl O of HPO₄": 2, "phosphoryl O of H₂PO₄": 1, "OH": 3, "H₂O": 1}, "the_ligands'_movable_protons_are_on": {"phosphoryl O": 3}, "free_energy_above_it_with_no_outer_waters_kJ_per_mol": {"ωB97M-V": 18.9, "PBE0-D3(BJ)": 23.2, "r²SCAN-D4": 16.0, "LC-ωPBE-D3(BJ)": 23.8}}], "B3LYP-D4_harmonic_wavenumbers_cm⁻¹": "43 82 90 100 124 128 148 164 179 197 203 223 238 251 262 270 289 296 305 328 365 391 395 456 471 498 501 524 539 541 599 613 625 665 720 794 849 866 902 917 940 969 1013 1025 1030 1161 1171 1254 2866 3453 3738 3755 3805 3878", "B3LYP-D4_atoms_Å": "Ta 0.000 0.000 0.000; O 1.225 0.781 -1.577; P 1.060 -0.420 -2.554; O 0.316 -1.390 -1.580; O 2.473 -1.032 -2.945; O 0.359 -0.096 -3.833; O -1.522 3.146 -1.283; P -1.948 1.907 -1.996; O -1.565 0.618 -1.249; O -3.523 1.881 -2.254; O -1.419 1.792 -3.472; O -0.119 1.774 0.731; O 1.419 -0.563 1.081; O -1.326 -1.089 0.882; H -0.578 2.464 0.198; H -0.741 1.056 -3.646; H -2.248 -1.164 0.593; H -4.052 2.187 -1.498; H 2.224 -0.802 1.554; H 3.022 -1.311 -2.191", "forms_compared_with_outer_waters": {"about": "Each is from its own search, and as DFT left it. Their free energies are by ωB97M-V and the learned potential's vibrations, and are unsure by about 10 kJ/mol. ", "forms": [{"form": "[Ta(HPO₄)(H₂PO₄)(OH)₃]⁻", "spin": "singlet", "shape": "octahedral", "donors": {"phosphoryl O of HPO₄": 2, "phosphoryl O of H₂PO₄": 1, "OH": 3}, "the_ligands'_movable_protons_are_on": {"phosphoryl O": 3}, "free_energy_kJ_per_mol": 0}, {"form": "[Ta(H₂PO₄)₂(OH)₄]⁻", "spin": "singlet", "shape": "octahedral", "donors": {"phosphoryl O of H₂PO₄": 2, "OH": 4}, "the_ligands'_movable_protons_are_on": {"phosphoryl O": 4}, "free_energy_kJ_per_mol": 18}]}, "its_clusters_with_outer_waters": [{"hydrogen_bonds_given_to_the_outer_waters": 4, "hydrogen_bonds_taken_from_them": 9, "ωB97M-V_charge_on_them_e": 0.0, "B3LYP-D4_bonds_to_the_centre_Å": {"phosphoryl O of HPO₄": [2.075, 2.176], "phosphoryl O of H₂PO₄": [2.1], "OH": [1.89, 1.925, 1.95]}, "ωB97M-V_chemical_potential_less_that_with_no_outer_waters_kJ_per_mol": -36.3}], "the_first_cluster's_B3LYP-D4_atoms_Å": "Ta 0.000 0.000 0.000; O 0.590 0.285 -2.075; P 0.096 -1.104 -2.575; O -0.319 -1.684 -1.170; O 1.291 -1.945 -3.144; O -1.008 -1.034 -3.585; O -1.845 2.835 -1.570; P -2.587 1.524 -1.594; O -1.928 0.483 -0.678; O -4.097 1.677 -1.182; O -2.709 0.928 -3.045; O 0.224 1.933 0.125; O 1.813 -0.438 0.475; O -0.761 -0.480 1.662; H -0.359 2.474 -0.459; H -2.087 0.163 -3.262; H -1.453 0.059 2.174; H -4.236 1.976 -0.223; H 1.995 -0.760 1.395; H 2.148 -1.848 -2.565; O -0.554 3.152 2.478; H -0.114 2.695 1.724; H 0.155 3.539 3.012; O 3.351 -1.500 -1.707; H 3.730 -0.759 -2.250; H 2.949 -1.082 -0.914; O -2.376 1.111 2.952; H -3.116 1.450 2.402; H -1.741 1.863 2.967; O -0.052 3.311 -3.687; H 0.825 3.132 -3.283; H -0.693 3.158 -2.957; O 4.180 0.451 -3.448; H 3.632 0.157 -4.213; H 3.669 1.223 -3.108; O -2.428 4.345 0.754; H -2.179 3.909 -0.092; H -1.725 4.079 1.385; O 2.346 2.329 -2.577; H 2.570 2.673 -1.683; H 1.750 1.565 -2.401; O 1.657 -1.292 3.058; H 0.722 -1.055 2.897; H 1.965 -0.656 3.723; O -0.026 1.083 -5.384; H -0.065 1.869 -4.788; H -0.472 0.375 -4.881; O -4.244 2.454 1.301; H -3.657 3.256 1.196; H -5.094 2.776 1.638; O 2.359 -0.401 -5.415; H 1.597 0.225 -5.441; H 2.036 -1.111 -4.831; O 2.705 3.124 0.075; H 3.349 2.551 0.517; H 1.835 2.683 0.216"}], "run_times": ["a search by a learned potential (OrbMol-v2, with a cheap continuum), with single points by B3LYP-D4 in C-PCM water in PySCF (27 atoms): 656 s on 16 vCPUs (AMD EPYC).", "relaxation of the likeliest forms by B3LYP-D4 in C-PCM water, in PySCF, 5 runs (23 to 27 atoms): 902 to 1,481 s each on 16 vCPUs (AMD EPYC, Intel Xeon).", "a search by a learned potential (OrbMol-v2, with a cheap continuum), with single points and forces by B3LYP-D4 in C-PCM water in PySCF, 3 runs (26 to 27 atoms): 914 to 1,131 s each on 16 vCPUs (AMD EPYC, Intel Xeon).", "a search by a learned potential (OrbMol-v2, with a cheap continuum), with single points by B3LYP-D4 in C-PCM water in PySCF (3 atoms): 18 s on 8 vCPUs (AMD EPYC).", "relaxation of the likeliest forms by B3LYP-D4 in C-PCM water, in PySCF (3 atoms): 17 s on 4 vCPUs (AMD EPYC).", "vibrations by B3LYP-D4 in C-PCM water, in PySCF (3 atoms): 5 s on 4 vCPUs (AMD EPYC).", "def2-TZVPD single points in PySCF, in four functionals in SMD water, and in ωB97M-V also in C-PCM and a vacuum (3 atoms): 11 s on 4 vCPUs (AMD EPYC).", "def2-TZVPD single points in PySCF, in four functionals in SMD water, and in ωB97M-V also in C-PCM and a vacuum, 12 runs (20 to 27 atoms): 441 to 1,053 s each on 8 vCPUs (AMD EPYC, Intel Xeon).", "vibrations by B3LYP-D4 in C-PCM water, in PySCF, 5 runs (20 to 24 atoms): 759 to 1,383 s each on 16 vCPUs (AMD EPYC, Intel Xeon).", "a search for forms with more bound waters by a learned potential (OrbMol-v2, with a cheap continuum), with single points by B3LYP-D4 in C-PCM water in PySCF, 2 runs (26 to 27 atoms): 94 to 110 s each on 8 vCPUs (AMD EPYC, Intel Xeon).", "a search of outer waters by a learned potential (OrbMol-v2, with a cheap continuum), 3 runs (56 to 60 atoms): 1,081 to 1,663 s each on 32 vCPUs (AMD EPYC).", "relaxation with outer waters by B3LYP-D4 in C-PCM water, in PySCF, 6 runs (56 to 60 atoms): 972 to 2,303 s each on 32 vCPUs (AMD EPYC, Intel Xeon).", "a search of outer waters by a learned potential (OrbMol-v2, with a cheap continuum), with a closed-shell stand-in for the centre, 3 runs (56 to 60 atoms): 1,134 to 1,952 s each on 32 vCPUs (AMD EPYC, Intel Xeon).", "vibrations with outer waters by B3LYP-D4 in C-PCM water, in PySCF, 7 runs (56 to 60 atoms): 2,319 to 5,535 s each on 32 vCPUs (AMD EPYC, Intel Xeon).", "def2-TZVPD single points in PySCF, in three functionals in SMD water, 3 runs (56 to 60 atoms): 1,239 to 1,334 s each on 32 vCPUs (AMD EPYC, Intel Xeon).", "a search by a learned potential (OrbMol-v2, with a cheap continuum and a closed-shell stand-in for the centre), with single points and forces by B3LYP-D4 in C-PCM water in PySCF (26 atoms): 939 s on 16 vCPUs (AMD EPYC)."]}